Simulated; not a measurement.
{"formula": "Ba2La(CO3)3F", "space_group": "P2_1/m", "property": "Raman spectrum", "method": {"name": "harmonic modes at Γ, from force constants, Born charges and Raman tensors by perturbation theory in r²SCAN, with Placzek's formula for a powder's areas at 532 nm and 300 K, off resonance", "program": "The DFT code, with our own scripts for the modes, their symmetries and their areas", "known_error": "In our tests on 40 insulators, half of 110 measured Raman lines were met within 1.4%, and nine in ten within 7%; the line of largest area was the one that is measured strongest in 8 of 10 crystals (whose spectra we took from memory), and no efficiency was set against a measured one."}, "notes": ["Strongest means of largest area. Widths aren't calculated, and a narrow line may stand taller.", "Only a few kinds of bond are examined in naming a mode's motion, so it may also stretch others.", "The remaining notes are on the crystal's structure and ground state.", "The gap in r²SCAN is typically 20 to 30% too narrow, by our tests."], "caution": "Some of these results are doubtful; see the notes after them.", "values": {"lines_allowed_by_symmetry": 48, "strongest_line_cm-1": 254, "strongest_line_percent_of_area": 12, "strongest_line_efficiency_1e-9_per_cm_per_sr": 27, "total_efficiency_1e-9_per_cm_per_sr": 220, "lines": [{"frequency_cm-1": 56, "symmetry": "Ag", "area_percent_of_strongest": 20, "kinetic_energy_and_motion": "La 44%, Ba 26%, O 24%"}, {"frequency_cm-1": 68, "symmetry": "Bg", "area_percent_of_strongest": 11, "kinetic_energy_and_motion": "Ba 47%, La 29%, O 19%"}, {"frequency_cm-1": 82, "symmetry": "Ag", "area_percent_of_strongest": 8, "kinetic_energy_and_motion": "Ba 74%, La 17%"}, {"frequency_cm-1": 82, "symmetry": "Bg", "area_percent_of_strongest": 1, "kinetic_energy_and_motion": "Ba 42%, La 31%, O 19%"}, {"frequency_cm-1": 84, "symmetry": "Bg", "area_percent_of_strongest": 3, "kinetic_energy_and_motion": "Ba 92%"}, {"frequency_cm-1": 97, "symmetry": "Ag", "area_percent_of_strongest": 1, "kinetic_energy_and_motion": "Ba 79%"}, {"frequency_cm-1": 108, "symmetry": "Ag", "area_percent_of_strongest": 1, "kinetic_energy_and_motion": "Ba 47%, La 36%"}, {"frequency_cm-1": 115, "symmetry": "Ag", "area_percent_of_strongest": 4, "kinetic_energy_and_motion": "Ba 75%"}, {"frequency_cm-1": 119, "symmetry": "Bg", "area_percent_of_strongest": 42, "kinetic_energy_and_motion": "O 82%"}, {"frequency_cm-1": 128, "symmetry": "Ag", "area_percent_of_strongest": 16, "kinetic_energy_and_motion": "Ba 67%, La 20%"}, {"frequency_cm-1": 141, "symmetry": "Bg", "area_percent_of_strongest": 9, "kinetic_energy_and_motion": "O 93%; turns CO₃ groups"}, {"frequency_cm-1": 149, "symmetry": "Ag", "area_percent_of_strongest": 27, "kinetic_energy_and_motion": "O 68%; shifts CO₃ groups"}, {"frequency_cm-1": 152, "symmetry": "Bg", "area_percent_of_strongest": 7, "kinetic_energy_and_motion": "O 76%, F 17%; turns CO₃ groups"}, {"frequency_cm-1": 158, "symmetry": "Bg", "area_percent_of_strongest": 16, "kinetic_energy_and_motion": "O 74%; shifts CO₃ groups"}, {"frequency_cm-1": 158, "symmetry": "Ag", "area_percent_of_strongest": 10, "kinetic_energy_and_motion": "O 71%"}, {"frequency_cm-1": 177, "symmetry": "Bg", "area_percent_of_strongest": 4, "kinetic_energy_and_motion": "O 60%, F 19%"}, {"frequency_cm-1": 179, "symmetry": "Bg", "area_percent_of_strongest": 8, "kinetic_energy_and_motion": "O 81%"}, {"frequency_cm-1": 183, "symmetry": "Ag", "area_percent_of_strongest": 14, "kinetic_energy_and_motion": "O 74%; shifts CO₃ groups"}, {"frequency_cm-1": 186, "symmetry": "Ag", "area_percent_of_strongest": 14, "kinetic_energy_and_motion": "O 56%; shifts CO₃ groups"}, {"frequency_cm-1": 198, "symmetry": "Bg", "area_percent_of_strongest": 2, "kinetic_energy_and_motion": "O 85%; turns CO₃ groups"}, {"frequency_cm-1": 201, "symmetry": "Ag", "area_percent_of_strongest": 11, "kinetic_energy_and_motion": "O 71%; shifts CO₃ groups"}, {"frequency_cm-1": 212, "symmetry": "Bg", "area_percent_of_strongest": 43, "kinetic_energy_and_motion": "O 90%; turns CO₃ groups"}, {"frequency_cm-1": 215, "symmetry": "Ag", "area_percent_of_strongest": 19, "kinetic_energy_and_motion": "O 72%; shifts CO₃ groups"}, {"frequency_cm-1": 220, "symmetry": "Ag", "area_percent_of_strongest": 13, "kinetic_energy_and_motion": "F 51%, O 43%"}, {"frequency_cm-1": 222, "symmetry": "Bg", "area_percent_of_strongest": 24, "kinetic_energy_and_motion": "O 61%, F 36%"}, {"frequency_cm-1": 248, "symmetry": "Ag", "area_percent_of_strongest": 38, "kinetic_energy_and_motion": "O 67%, F 18%"}, {"frequency_cm-1": 254, "symmetry": "Bg", "area_percent_of_strongest": 100, "kinetic_energy_and_motion": "O 98%; turns CO₃ groups"}, {"frequency_cm-1": 270, "symmetry": "Ag", "area_percent_of_strongest": 39, "kinetic_energy_and_motion": "O 89%; turns CO₃ groups"}, {"frequency_cm-1": 287, "symmetry": "Ag", "area_percent_of_strongest": 62, "kinetic_energy_and_motion": "O 72%, F 18%"}, {"frequency_cm-1": 306, "symmetry": "Ag", "area_percent_of_strongest": 15, "kinetic_energy_and_motion": "F 54%, La 21%, O 19%; stretches La–F"}, {"frequency_cm-1": 678, "symmetry": "Bg", "area_percent_of_strongest": 4, "kinetic_energy_and_motion": "O 92%; bends CO₃ groups"}, {"frequency_cm-1": 681, "symmetry": "Ag", "area_percent_of_strongest": 4, "kinetic_energy_and_motion": "O 91%; bends CO₃ groups"}, {"frequency_cm-1": 696, "symmetry": "Bg", "area_percent_of_strongest": 6, "kinetic_energy_and_motion": "O 92%; bends CO₃ groups"}, {"frequency_cm-1": 697, "symmetry": "Ag", "area_percent_of_strongest": 9, "kinetic_energy_and_motion": "O 93%; bends CO₃ groups"}, {"frequency_cm-1": 710, "symmetry": "Bg", "area_percent_of_strongest": 9, "kinetic_energy_and_motion": "O 92%; bends CO₃ groups"}, {"frequency_cm-1": 724, "symmetry": "Ag", "area_percent_of_strongest": 10, "kinetic_energy_and_motion": "O 91%; bends CO₃ groups"}, {"frequency_cm-1": 857, "symmetry": "Ag", "area_percent_of_strongest": 1, "kinetic_energy_and_motion": "C 78%, O 22%; bends CO₃ groups"}, {"frequency_cm-1": 861, "symmetry": "Ag", "area_percent_of_strongest": "<1", "kinetic_energy_and_motion": "C 78%, O 22%; bends CO₃ groups"}, {"frequency_cm-1": 867, "symmetry": "Ag", "area_percent_of_strongest": "<1", "kinetic_energy_and_motion": "C 78%, O 22%; bends CO₃ groups"}, {"frequency_cm-1": 1080, "symmetry": "Ag", "area_percent_of_strongest": 28, "kinetic_energy_and_motion": "O 100%; stretches C–O symmetrically"}, {"frequency_cm-1": 1090, "symmetry": "Ag", "area_percent_of_strongest": 11, "kinetic_energy_and_motion": "O 100%; stretches C–O symmetrically"}, {"frequency_cm-1": 1096, "symmetry": "Ag", "area_percent_of_strongest": 73, "kinetic_energy_and_motion": "O 100%; stretches C–O symmetrically"}, {"frequency_cm-1": 1394, "symmetry": "Bg", "area_percent_of_strongest": 24, "kinetic_energy_and_motion": "C 74%, O 26%; stretches C–O antisymmetrically"}, {"frequency_cm-1": 1426, "symmetry": "Bg", "area_percent_of_strongest": 6, "kinetic_energy_and_motion": "C 73%, O 27%; stretches C–O antisymmetrically"}, {"frequency_cm-1": 1443, "symmetry": "Ag", "area_percent_of_strongest": 12, "kinetic_energy_and_motion": "C 72%, O 28%; stretches C–O antisymmetrically"}, {"frequency_cm-1": 1475, "symmetry": "Ag", "area_percent_of_strongest": 11, "kinetic_energy_and_motion": "C 73%, O 27%; stretches C–O antisymmetrically"}, {"frequency_cm-1": 1490, "symmetry": "Bg", "area_percent_of_strongest": 5, "kinetic_energy_and_motion": "C 73%, O 27%; stretches C–O antisymmetrically"}, {"frequency_cm-1": 1506, "symmetry": "Ag", "area_percent_of_strongest": 12, "kinetic_energy_and_motion": "C 72%, O 28%; stretches C–O antisymmetrically"}], "optical_modes_by_where_symmetry_allows_them": {"Raman": "29Ag + 19Bg", "infrared": "18Au + 27Bu"}, "mean_electronic_permittivity": 2.93}, "structure": {"cell": {"a": 6.656, "b": 5.118, "c": 13.144, "beta": 102.64}, "sites": [["Ba", "2e", 0.2152, 0.25, 0.4251], ["Ba", "2e", 0.2742, 0.25, 0.0835], ["La", "2e", 0.2262, 0.25, 0.7384], ["C", "2e", 0.6681, 0.25, 0.372], ["C", "2e", 0.7459, 0.25, 0.0718], ["C", "2e", 0.7856, 0.25, 0.7734], ["O", "2e", 0.611, 0.25, 0.799], ["O", "2e", 0.8083, 0.25, 0.3171], ["O", "2e", 0.8664, 0.25, 0.0086], ["O", "4f", 0.1221, 0.5338, 0.2375], ["O", "4f", 0.3215, 0.5322, 0.8989], ["O", "4f", 0.4016, 0.5309, 0.6039], ["F", "2e", 0.9814, 0.25, 0.5711]], "relaxed_in": "r²SCAN", "starting_structure": "a calculated one from the Materials Project"}, "ground_state": {"method": "r²SCAN", "program": "dft", "energy_above_hull_meV_per_atom": 0, "magnetic_order": "none"}, "notes_on_the_results": {"notes": ["The line at 1096 cm⁻¹ is 73% as strong as the strongest, so the calculation's error could make them change places.", "In the vibration at 254 cm⁻¹, with the largest move of an atom taken as 0.1 Å, the first-order changes of length include −0.08 to +0.08 Å for La–O (2.51 to 2.73 Å long, and changing most at 2.52) and −0.06 to +0.06 Å for Ba–O (2.68 to 3.00 Å long, and changing most at 2.87).", "For the three strongest lines, the sites with at least 15% of the kinetic energy are: O5 (85%) in the Bg line at 254 cm⁻¹; O5 (50%), O3 (22%) and O4 (18%) in the Ag line at 1096 cm⁻¹; O5 (45%), F (18%) and O3 (16%) in the Ag line at 287 cm⁻¹. An element's sites are numbered in the structure's order.", "A separate calculation of its harmonic spectrum, by frozen waves, found no imaginary mode at its own wavevectors."]}, "run_times": {"this_property": ["r²SCAN DFPT Γ-point phonons, permittivity and Born charges with their ground state (32 atoms, 24 k-points, further k-points of its own for the field's response): 1.7 min on 16 vCPUs (AMD EPYC).", "r²SCAN DFPT Raman tensors and χ⁽²⁾ with their ground state (32 atoms, 18 k-points, 24-point k-mesh for the density and further k-points of its own for the field's response): 63 s on 16 vCPUs (AMD EPYC).", "Together these used 43 vCPU-minutes."]}}